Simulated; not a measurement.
{"material": "amorphous SiO₂/largely crystalline HfO₂ with an oxide layer of 50% Cs and 50% Gd", "family": "dipole layers between amorphous silica and largely crystalline hafnia", "design": {"dopant": "Gd", "codopant": "Cs", "share": 50}, "added_cations_1e14_per_cm2": {"Cs": 3.63, "Gd": 3.63}, "method": "Learned potentials made this structure. NEP89 quenched the two films, and PET-MAD relaxed them, and then, with every mass set to 25 u, melted the middle of the stack at 5000 K, held it at 3200 K for 4.5 ps, cooled it to 1400 K in 9 ps and then to 100 K, and relaxed it. r²SCAN in VASP at 420 eV (PAW, Γ point, dipole correction) then relaxed it for up to 12 steps, towards 0.12 eV/Å. Atoms tagged 0 stayed where the potentials put them, and those tagged 2 moved as one body. A threshold shift is the vacuum step of a blank, which is the same stack with a layer of HfO₂, less this stack's. The learned potential is poor for open 4f shells, so it melted Y in place of Gd, and only the DFT relaxation tells the two apart. There Gd is trivalent, with its 4f electrons held in the core, so their levels are left out of the gap. Our DFT code has no PAW file of Eu, Gd or Yb with 4f in the core, so VASP calculated these cells. The undoped ones are our DFT code's.", "check_against_measurements": "This method missed its check: for six elements, differences between mean shifts were 0.32 V off, where 0.25 was allowed and predicting no change gives 0.44. That supports a large change's direction, and not its size. The other quantities are unchecked. No measured shift was compared for Cs. Measured with Gd alone, in other stacks: about −0.35 V from a cap of unknown dose, though +0.11 V without the gate's silicon overlayer (Caraveo-Frescas et al., Applied Physics Letters, 2012).", "limits": "There is no silicon channel, gate metal or fixed charge, and the layer was put at the interface by hand. The potentials have no explicit long-range electrostatics. PET-MAD's energies favour large dipoles more than r²SCAN's do, so it probably exaggerates differences between layers. The slab's free faces can set its gap. The melt's height is fixed by an assumed volume for each oxide, which the added thickness mostly repeats.", "note": "This is one small glass. Its step scatters from glass to glass by 0.6 to 1.2 V, depending on the layer, so only the mean of many is a prediction. A state's shares are of its weight inside VASP's PAW spheres, and another division would give other shares.", "zero_of_the_shifts": "The blank only adds HfO₂ to HfO₂, which should shift nothing, yet its vacuum step lies 0.26 ± 0.05 V from that of the stack with no layer, for an unknown cause. So the zero of these shifts is unsure by about that much, and those from the blank were mostly more negative than the measured ones.", "threshold_shift_of_all_cells_V": {"mean": -1.103, "standard_error": 0.09, "cells": 126, "mean_from_the_stack_with_no_layer": -0.842}, "r2SCAN": {"vacuum_step_hafnia_less_silica_eV": -1.323, "slab_gap_eV": 3.966, "highest_filled_state_shares": {"Si": 0.01, "O": 0.93, "Hf": 0.0, "Gd": 0.04, "Cs": 0.01}, "lowest_empty_state_shares": {"Si": 0.0, "O": 0.14, "Hf": 0.85, "Gd": 0.0, "Cs": 0.0}, "threshold_shift_V": -0.53, "largest_force_left_eV_per_angstrom": 0.17, "dopants": {"Cs": {"effective_coordination_number": 6.53, "oxygen_bond_angstrom": 3.17, "share_of_its_oxygens_on_Si": 0.65, "share_of_its_oxygens_on_Hf": 0.35}, "Gd": {"effective_coordination_number": 4.92, "oxygen_bond_angstrom": 2.276, "share_of_its_oxygens_on_Si": 0.12, "share_of_its_oxygens_on_Hf": 0.82}}, "Si_O_Si_bridges": 47, "oxygens_on_one_Si": 3, "O_O_bonds": 0}, "structure_from_the_learned_potentials": {"cell_angstrom": [10.5, 10.5, 30.0], "elements": "Si Si Si O O O O O Si O O O O O O O O O Si O Si O O O Si O O O O O Si O Si O O Si Si O Si Si Si O O O Si O O O Si O O Si O Si Si O O O O O O O O Si O O O Si Si O Si Si Hf O O Hf Hf O Hf O O O O O O Hf O Hf O Hf Hf O O Hf Hf O O O O Hf O O Hf O O O O Hf Hf Hf O Hf O O O O O Hf O O O O O Hf O Hf Hf O Hf O O O Hf O Hf O O O O O Hf O O O O O O Gd Gd O Gd Cs O Cs Cs O Gd O O Cs", "tags": "1010001100100101101101001010101101011000111101100110110100011001010110001221222122211212222212121222111211211122111121211121212211112222212111211111111111111111", "positions_angstrom": [[4.8, 8.311, 11.255], [5.356, 6.507, 5.927], [5.463, 1.731, 9.248], [4.18, 5.397, 5.766], [1.628, 4.806, 5.694], [1.114, 8.47, 7.861], [4.612, 2.638, 10.269], [6.902, 5.588, 11.766], [8.049, 5.33, 6.139], [6.78, 2.412, 8.592], [10.21, 1.172, 12.607], [6.089, 2.103, 6.075], [2.906, 4.525, 7.99], [2.895, 2.337, 12.389], [0.042, 10.028, 6.062], [8.792, 3.166, 11.637], [4.647, 6.894, 12.023], [6.75, 5.894, 5.334], [3.244, 5.527, 9.252], [5.736, 9.346, 12.143], [1.043, 8.726, 6.269], [5.518, 8.092, 9.825], [2.514, 9.02, 5.71], [9.442, 9.755, 8.395], [0.352, 1.789, 9.602], [4.476, 9.098, 7.613], [4.758, 4.154, 12.404], [7.927, 3.803, 6.647], [1.794, 10.176, 12.685], [8.487, 1.21, 6.844], [9.696, 4.208, 10.743], [1.422, 1.339, 10.73], [0.017, 8.71, 9.019], [10.439, 5.262, 11.758], [3.513, 2.834, 6.053], [1.445, 1.339, 12.532], [9.013, 1.526, 11.618], [0.571, 7.324, 5.608], [4.574, 1.642, 6.426], [4.758, 7.742, 8.447], [4.361, 2.667, 11.868], [9.381, 1.212, 10.083], [5.956, 0.461, 10.134], [5.345, 1.511, 12.511], [0.358, 5.767, 6.047], [0.257, 3.403, 9.816], [0.74, 9.256, 10.349], [5.62, 6.753, 7.51], [9.351, 6.058, 8.573], [2.106, 5.572, 10.403], [8.819, 5.017, 9.666], [4.083, 9.208, 6.032], [4.68, 5.275, 9.998], [1.481, 5.893, 11.878], [9.804, 0.37, 7.266], [9.703, 7.384, 9.43], [4.896, 7.964, 5.308], [0.142, 5.61, 7.668], [4.504, 1.344, 8.031], [7.74, 0.63, 12.101], [2.221, 5.285, 13.127], [0.369, 1.413, 7.971], [4.37, 0.25, 5.608], [5.372, 5.443, 11.512], [9.456, 5.36, 5.312], [3.341, 8.952, 11.027], [3.315, 7.041, 8.613], [1.806, 9.011, 11.551], [6.184, 0.373, 11.732], [8.207, 6.273, 7.459], [3.06, 4.377, 6.367], [7.349, 2.369, 7.056], [2.942, 9.35, 17.908], [9.856, 5.183, 24.636], [6.36, 7.99, 24.691], [8.14, 10.278, 20.614], [1.11, 9.141, 24.26], [9.858, 10.433, 24.637], [8.107, 3.89, 24.265], [7.614, 6.478, 18.777], [1.108, 7.671, 22.87], [1.106, 5.147, 22.678], [2.857, 5.183, 24.632], [4.688, 6.333, 18.794], [2.037, 8.055, 16.693], [2.858, 1.308, 23.162], [1.126, 2.571, 19.442], [8.11, 9.14, 24.265], [6.355, 2.74, 24.692], [6.357, 1.304, 23.167], [1.108, 3.891, 24.26], [8.106, 2.42, 22.878], [6.669, 2.472, 17.254], [2.859, 6.557, 23.162], [5.975, 7.741, 19.493], [4.616, 10.396, 22.679], [2.048, 0.594, 18.089], [2.859, 7.993, 24.687], [4.613, 5.148, 22.68], [4.608, 3.891, 24.262], [6.337, 9.242, 20.814], [6.292, 6.366, 21.06], [1.15, 0.721, 20.129], [8.109, 7.67, 22.876], [7.789, 0.567, 18.751], [1.124, 4.936, 15.854], [8.107, 5.144, 22.682], [6.411, 0.14, 17.157], [7.957, 7.698, 16.752], [4.418, 5.268, 20.542], [4.611, 7.672, 22.874], [9.856, 1.305, 23.164], [1.383, 9.179, 19.567], [9.046, 8.621, 20.437], [4.504, 10.088, 16.817], [6.501, 1.31, 21.032], [8.107, 10.395, 22.682], [8.018, 5.329, 20.392], [6.357, 5.181, 24.639], [9.82, 0.939, 20.977], [3.262, 3.881, 19.877], [6.611, 6.336, 16.167], [1.106, 10.396, 22.678], [0.038, 7.712, 19.584], [9.861, 7.993, 24.688], [4.786, 0.119, 20.565], [4.612, 9.141, 24.262], [1.106, 2.42, 22.871], [0.614, 6.6, 16.67], [9.761, 8.031, 17.818], [4.214, 9.008, 19.45], [2.774, 6.253, 21.052], [6.359, 6.555, 23.166], [4.609, 2.422, 22.872], [9.857, 6.556, 23.164], [6.358, 10.431, 24.641], [2.859, 10.434, 24.63], [8.573, 3.572, 19.769], [2.856, 2.743, 24.686], [6.667, 8.83, 18.045], [6.985, 2.427, 19.236], [7.509, 9.581, 15.879], [9.858, 2.743, 24.689], [6.028, 4.175, 19.577], [9.437, 6.949, 15.583], [0.8, 6.007, 18.637], [3.874, 3.754, 16.552], [3.174, 2.497, 18.238], [2.443, 3.781, 14.617], [1.386, 1.979, 14.11], [5.648, 4.818, 17.348], [10.381, 0.153, 15.676], [9.85, 6.117, 20.903], [4.364, 7.912, 14.729], [8.597, 7.837, 12.332], [1.376, 7.534, 12.122], [1.177, 4.605, 20.364], [4.991, 1.316, 18.95], [2.944, 0.974, 20.993], [8.307, 4.384, 14.294]]}, "structure_after_r2SCAN": {"cell_angstrom": [10.5, 10.5, 30.0], "elements": "Si Si Si O O O O O Si O O O O O O O O O Si O Si O O O Si O O O O O Si O Si O O Si Si O Si Si Si O O O Si O O O Si O O Si O Si Si O O O O O O O O Si O O O Si Si O Si Si Hf O O Hf Hf O Hf O O O O O O Hf O Hf O Hf Hf O O Hf Hf O O O O Hf O O Hf O O O O Hf Hf Hf O Hf O O O O O Hf O O O O O Hf O Hf Hf O Hf O O O Hf O Hf O O O O O Hf O O O O O O Gd Gd O Gd Cs O Cs Cs O Gd O O Cs", "tags": "1010001100100101101101001010101101011000111101100110110100011001010110001221222122211212222212121222111211211122111121211121212211112222212111211111111111111111", "positions_angstrom": [[4.809, 8.259, 11.267], [5.356, 6.507, 5.927], [5.447, 1.74, 9.257], [4.18, 5.397, 5.766], [1.628, 4.806, 5.694], [1.114, 8.47, 7.861], [4.523, 2.586, 10.282], [6.873, 5.408, 11.689], [8.049, 5.33, 6.139], [6.78, 2.412, 8.592], [10.126, 0.994, 12.514], [6.089, 2.103, 6.075], [2.906, 4.525, 7.99], [2.736, 2.307, 12.416], [0.042, 10.028, 6.062], [8.784, 3.129, 11.646], [4.706, 6.84, 12.035], [6.75, 5.894, 5.334], [3.218, 5.525, 9.245], [5.697, 9.329, 12.147], [1.043, 8.726, 6.269], [5.524, 8.065, 9.83], [2.514, 9.02, 5.71], [9.442, 9.755, 8.395], [0.315, 1.771, 9.597], [4.476, 9.098, 7.613], [4.66, 4.116, 12.371], [7.927, 3.803, 6.647], [1.785, 10.068, 12.655], [8.487, 1.21, 6.844], [9.653, 4.181, 10.734], [1.363, 1.266, 10.718], [0.017, 8.71, 9.019], [10.394, 5.237, 11.734], [3.513, 2.834, 6.053], [1.352, 1.192, 12.515], [8.942, 1.488, 11.579], [0.571, 7.324, 5.608], [4.574, 1.642, 6.426], [4.758, 7.742, 8.447], [4.213, 2.63, 11.882], [9.309, 1.218, 10.034], [5.943, 0.472, 10.144], [5.203, 1.464, 12.524], [0.358, 5.767, 6.047], [0.238, 3.38, 9.831], [0.744, 9.225, 10.341], [5.62, 6.753, 7.51], [9.351, 6.058, 8.573], [2.092, 5.551, 10.409], [8.805, 4.996, 9.64], [4.083, 9.208, 6.032], [4.648, 5.245, 9.976], [1.432, 5.833, 11.872], [9.804, 0.37, 7.266], [9.701, 7.381, 9.425], [4.896, 7.964, 5.308], [0.142, 5.61, 7.668], [4.504, 1.344, 8.031], [7.645, 0.678, 12.14], [2.127, 5.238, 13.157], [0.369, 1.413, 7.971], [4.37, 0.25, 5.608], [5.332, 5.365, 11.48], [9.456, 5.36, 5.312], [3.33, 8.842, 11.012], [3.315, 7.041, 8.613], [1.797, 8.922, 11.521], [6.1, 0.362, 11.748], [8.207, 6.273, 7.459], [3.06, 4.377, 6.367], [7.349, 2.369, 7.056], [1.914, 8.882, 17.793], [8.749, 4.674, 24.524], [5.252, 7.481, 24.58], [7.072, 9.764, 20.531], [0.002, 8.632, 24.149], [8.751, 9.924, 24.526], [7.0, 3.381, 24.154], [6.507, 5.919, 18.718], [0.001, 7.162, 22.758], [-0.001, 4.638, 22.566], [1.75, 4.674, 24.52], [3.671, 5.837, 18.707], [1.025, 7.634, 16.538], [1.751, 0.798, 23.05], [0.07, 2.038, 19.316], [7.003, 8.631, 24.153], [5.248, 2.231, 24.581], [5.25, 0.795, 23.055], [0.0, 3.382, 24.148], [6.998, 1.91, 22.767], [5.658, 2.024, 17.246], [1.752, 6.048, 23.05], [4.96, 7.254, 19.361], [3.509, 9.887, 22.568], [0.993, 0.09, 17.98], [1.752, 7.484, 24.576], [3.506, 4.638, 22.568], [3.501, 3.382, 24.151], [5.268, 8.752, 20.676], [5.19, 5.913, 20.976], [0.077, 0.198, 20.001], [7.001, 7.161, 22.764], [6.729, 0.08, 18.7], [0.186, 4.647, 15.618], [7.0, 4.635, 22.57], [5.367, -0.288, 17.112], [6.992, 7.392, 16.548], [3.329, 4.803, 20.438], [3.503, 7.162, 22.762], [8.748, 0.796, 23.053], [0.299, 8.672, 19.439], [7.941, 8.109, 20.268], [3.456, 9.647, 16.736], [5.407, 0.803, 20.951], [7.0, 9.886, 22.571], [6.903, 4.809, 20.337], [5.25, 4.672, 24.527], [8.746, 0.416, 20.877], [2.2, 3.393, 19.788], [5.731, 5.956, 16.034], [-0.001, 9.887, 22.566], [-1.034, 7.197, 19.49], [8.754, 7.483, 24.576], [3.705, -0.408, 20.466], [3.504, 8.632, 24.151], [-0.002, 1.911, 22.759], [-0.399, 6.229, 16.538], [8.694, 7.512, 17.718], [3.158, 8.5, 19.329], [1.683, 5.768, 20.953], [5.252, 6.045, 23.054], [3.501, 1.912, 22.761], [8.75, 6.047, 23.052], [5.251, 9.922, 24.529], [1.752, 9.924, 24.519], [7.54, 3.083, 19.701], [1.749, 2.234, 24.574], [5.633, 8.343, 17.892], [5.953, 1.936, 19.214], [6.534, 9.277, 15.798], [8.751, 2.233, 24.578], [5.002, 3.667, 19.641], [8.509, 6.711, 15.368], [-0.254, 5.547, 18.497], [2.995, 3.427, 16.572], [2.187, 2.003, 18.133], [1.852, 3.647, 14.644], [1.204, 1.69, 14.12], [4.835, 4.413, 17.306], [9.619, -0.1, 15.322], [8.745, 5.644, 20.804], [3.465, 7.582, 14.578], [8.46, 7.651, 12.311], [1.331, 7.473, 12.115], [0.058, 4.086, 20.243], [3.978, 0.774, 18.849], [1.858, 0.45, 20.868], [7.546, 4.06, 14.181]]}, "run_times": ["melt and quench of 2 cells with the learned potential PET-MAD, 64 runs (160 atoms): 2,176 to 5,678 s each on 4 vCPUs (AMD EPYC, Intel Xeon).", "r²SCAN relaxation in VASP, 126 runs (160 atoms): 1,190 to 7,216 s each on 16 vCPUs (AMD EPYC, Intel Xeon).", "HSE06 single point in VASP, 4 runs (160 atoms): 1,273 to 1,780 s each on 16 vCPUs (AMD EPYC, Intel Xeon)."]}